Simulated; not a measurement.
{"formula": "Pb2NiPuO8", "space_group": "Cmmm", "property": "refractive index and optical absorption", "method": {"name": "r²SCAN+U by independent particles, moved to HSE06's gap, without excitons, local fields, phonons or spin–orbit coupling", "program": "dft", "known_error": "We have no test on magnets, and in our tests on 54 other crystals with direct gaps over 1.2 eV, it missed the refractive index measured below the gap by 3% on average."}, "notes": ["Spin–orbit coupling, which is left out, splits a partly filled f shell, and may change the gap and this spectrum markedly.", "The onsets share the error of HSE06's gap. We have no test on such magnets, and in our tests on four magnetic dioxides of actinides HSE06 missed the measured gap by 0.3 eV on average.", "The remaining notes are on the crystal's structure and ground state.", "A partly filled 5f shell has several states in r²SCAN, and a calculation can end in one that is up to 0.1 eV per atom above the lowest, with another gap and another ranking of the magnetic orders.", "r²SCAN puts the filled 5f levels of plutonium too high and the empty ones too low, so the real gap may be much wider than r²SCAN's, as it was by 1.5 to 2 eV in our tests of three dioxides.", "r²SCAN+U can choose the wrong magnetic order, or give one to a crystal that really has none."], "caution": "Some of these results are doubtful; see the notes after them.", "structure": {"cell": {"a": 7.075, "b": 7.112, "c": 6.42}, "sites": [["Pb", "4k", 0, 0, 0.2419], ["Ni", "2b", 0.5, 0, 0], ["Pu", "2c", 0.5, 0, 0.5], ["O", "4g", 0.2052, 0, 0], ["O", "4h", 0.1931, 0, 0.5], ["O", "8n", 0, 0.3166, 0.2616]], "relaxed_in": "r²SCAN+U (U = 2.4 eV on Ni)", "starting_structure": "a calculated one from the Alexandria database"}, "values": {"refractive_index_at_long_wavelengths": 2.28, "electronic_permittivity": 5.2, "refractive_index_at_589_nm": 2.39, "refractive_index_at_589_nm_by_polarisation": {"along a": 2.35, "along b": 2.26, "along c": 2.56}, "birefringence_at_long_wavelengths": 0.26, "birefringence_at_589_nm": 0.3, "abbe_number": null, "onset_of_direct_absorption_at_1_per_μm_eV": 3.13, "onset_above_band_gap_eV": 0.6, "onset_of_direct_absorption_at_10_per_μm_eV": 3.63, "direct_absorption_at_589_nm_per_μm": 0, "efficiency_of_an_ideal_solar_cell_0.5_μm_thick_by_direct_absorption_percent": 4.1}, "ground_state": {"method": "r²SCAN+U", "program": "dft", "energy_above_hull_meV_per_atom": 63, "magnetic_order": "antiferromagnetic"}, "notes_on_the_results": {"notes": ["Every transition is moved up by 1.63 eV, which makes the least direct gap 2.65 eV, as in HSE06. The band gap in HSE06 is 2.53 eV, and without phonons nothing is absorbed between the two.", "The transition across r²SCAN+U's least direct gap is forbidden or nearly so: its Kane energy 2|p|²/m is under 0.01 eV. No transition at that point up to 3.0 eV higher has a mean Kane energy of 1 eV.", "Direct absorption that is under 1 per μm, but can still matter in a thick piece, begins at the least direct gap of 2.65 eV.", "Some polarisation reaches 1 per μm at 2.89 eV, and at 3.29 eV all of them do, a spread of 0.40 eV. By axis, it is first reached at 3.29 eV along a, 3.25 eV along b and 2.89 eV along c. In between, the strongest absorption falls back to 1.1 per μm, at 3.00 eV.", "Up to 10 eV, the mean ε₂, smoothed by 0.1 eV, has a peak of 6.4 at 6.1 eV.", "The mean index rises by 0.1019 from 656 to 486 nm, for an Abbe number of 13.7, which doesn't count, since the crystal absorbs at or near those wavelengths.", "Sunlight (AM1.5G) offers 5.8 mA/cm² above the band gap of 2.53 eV, of which a film 500 nm thick on a mirror, with no reflection at its front, absorbs 2.0 by direct transitions. With only the radiative loss of a perfect absorber with that gap, a film's efficiency would be 4.1%. That is as uncertain as the absorption near the edge.", "The shift exceeds the gap that it corrects, so the strength of the absorption near the edge is uncertain. Where that absorption is strong, the index is uncertain too, even at long wavelengths. In a magnet one shift for all transitions is crude, and those within an ion's own shell, which colour many such crystals, are missing. With Pb and Pu, spin–orbit coupling could lower the edge by anything from almost nothing to about 1.2 eV, and no value from this spectrum is corrected for that. If p, d or f levels of Pb and Pu form a band edge, spin–orbit coupling mixes them, which can brighten a weak or forbidden transition, though not one that parity forbids, and can shrink the spread between polarisations. r²SCAN+U misplaces the f levels of Pu, so the transitions from or to them are unreliable.", "The order of its spins splits polarisations that the given structure makes alike, so the spread of the onsets is unsure, and the birefringence may owe something to that order.", "The remaining notes are on the crystal's structure and ground state.", "The crystal's relaxation began in space group C2/m with 12 atoms in the primitive cell, and ended within 0.03 Å of the higher symmetry of space group Cmmm.", "The ground state's moments on plutonium are the spins alone, without the orbital moments that spin–orbit coupling brings. The real moments on plutonium, and their order, may be quite different, or they may vanish."]}, "run_times": {"this_property": ["HSE06 single point with band energies, 2 runs (24 atoms, 24 k-points, bands at 4 k-points, spin-polarised): 5.5 to 8.6 min each on 16 vCPUs (AMD EPYC).", "PBEsol+U single point, 6 runs (24 atoms, 8 k-points, spin-polarised): 34 to 47 s each on 4 vCPUs (Intel Xeon), summing to 3.9 min.", "PBEsol+U single point (24 atoms, 8 k-points, spin-polarised): 52 s on 16 vCPUs (Intel Xeon).", "PBEsol+U search for the lowest filling of the orbitals (24 atoms, 8 k-points, spin-polarised, light settings): 4.0 min on 4 vCPUs (Intel Xeon).", "r²SCAN+U single point with independent-particle optics, 2 runs (24 atoms, 128 k-points, spin-polarised): 3.8 min (1 k-point for the optics, 65 empty bands) and 44 min (105 empty bands, k·p interpolation between the k-points) on 16 vCPUs (Intel Xeon).", "Together these used 17 vCPU-hours."]}}